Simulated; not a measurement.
{"formula": "V2OF5", "space_group": "P1", "property": "relaxed structure and formation energy", "method": {"name": "r²SCAN+U (U = 1 eV on V)", "program": "dft", "known_error": "On oxides and halides with a U in our tests, it missed measured formation enthalpies by 0.03 eV per atom and volumes by 1% on average. Its competing phases and elements may have used any of our builds. Put on one zero, their energies agreed within 0.13 meV per atom in nine of ten, but about one magnetic run in fifty ended in another state."}, "notes": ["A learned potential took the relaxation's first steps, and DFT finished it. No distortion of lower symmetry was looked for, except any that an order of spins or orbitals brings, so the crystal may be unstable against one.", "The hull is built from a list of measured and predicted phases of these elements, in the same method. Most of those were relaxed by a learned potential and then loosely by DFT, which in a few left the potential's cell as it was.", "The energies of the metals with a U, and of O₂, F₂ and Cl₂, each have a shift that is fitted to measured formation enthalpies.", "In our tests on fluorides of Cr and Co, the method favoured the metal's higher valence by about 0.2 eV per metal atom, which bears on the energy above the hull.", "A label such as V1 counts that element's sites, in the structure's order.", "The formation energy is relative to V's fitted energy, O₂'s fitted energy and F₂'s fitted energy.", "In our tests on five chlorides and bromides, the gap in r²SCAN with a U was up to 1.5 eV too narrow. We have tested no fluoride, whose gap may be several eV too narrow.", "r²SCAN+U can choose the wrong magnetic order, or give one to a crystal that really has none."], "caution": "Some of these results are doubtful; see the notes after them.", "structure": {"cell": {"a": 5.117, "b": 5.135, "c": 13.264, "alpha": 89.82, "beta": 89.9, "gamma": 60.2}, "sites": [["V", "1a", 0, 0, 0], ["V", "1a", 0.0131, 0.9684, 0.4954], ["V", "1a", 0.3386, 0.2914, 0.67], ["V", "1a", 0.3758, 0.3226, 0.1588], ["V", "1a", 0.6631, 0.6644, 0.8282], ["V", "1a", 0.7138, 0.6459, 0.3363], ["O", "1a", 0.4115, 0.0086, 0.745], ["O", "1a", 0.657, 0.253, 0.083], ["O", "1a", 0.9263, 0.7137, 0.4115], ["F", "1a", 0.0006, 0.5992, 0.7454], ["F", "1a", 0.0149, 0.3881, 0.2422], ["F", "1a", 0.0684, 0.6659, 0.084], ["F", "1a", 0.0655, 0.2629, 0.5795], ["F", "1a", 0.2688, 0.0606, 0.0817], ["F", "1a", 0.2685, 0.6507, 0.5839], ["F", "1a", 0.351, 0.7112, 0.9157], ["F", "1a", 0.3465, 0.9031, 0.4143], ["F", "1a", 0.4169, 0.5836, 0.2513], ["F", "1a", 0.6033, 0.9862, 0.2479], ["F", "1a", 0.606, 0.3974, 0.7437], ["F", "1a", 0.6642, 0.0592, 0.576], ["F", "1a", 0.7445, 0.9173, 0.9143], ["F", "1a", 0.7544, 0.2984, 0.4084], ["F", "1a", 0.9507, 0.3108, 0.9108]], "relaxed_in": "r²SCAN+U (U = 1 eV on V)", "before_relaxation": {"source": "a calculated one from the Materials Project", "space_group": "P1", "cell": {"a": 5.31, "b": 5.32, "c": 13.494, "alpha": 89.66, "beta": 89.88, "gamma": 60.13}, "sites": [["V", "1a", 0, 0, 0], ["V", "1a", 0.0127, 0.9702, 0.4962], ["V", "1a", 0.3426, 0.2931, 0.6701], ["V", "1a", 0.3745, 0.3205, 0.1591], ["V", "1a", 0.6646, 0.6653, 0.8288], ["V", "1a", 0.71, 0.6492, 0.3365], ["O", "1a", 0.4231, 0.0104, 0.7454], ["O", "1a", 0.6555, 0.2409, 0.0836], ["O", "1a", 0.9097, 0.7306, 0.4121], ["F", "1a", 0.0028, 0.5825, 0.7452], ["F", "1a", 0.0203, 0.4074, 0.2442], ["F", "1a", 0.0857, 0.6643, 0.0849], ["F", "1a", 0.0865, 0.2388, 0.5797], ["F", "1a", 0.2519, 0.079, 0.0845], ["F", "1a", 0.2555, 0.6409, 0.5832], ["F", "1a", 0.3423, 0.735, 0.9149], ["F", "1a", 0.3461, 0.8868, 0.4123], ["F", "1a", 0.4414, 0.565, 0.2509], ["F", "1a", 0.5874, 0.9861, 0.2481], ["F", "1a", 0.5894, 0.4124, 0.7429], ["F", "1a", 0.667, 0.0727, 0.5781], ["F", "1a", 0.7535, 0.9108, 0.9147], ["F", "1a", 0.7678, 0.304, 0.4089], ["F", "1a", 0.9289, 0.322, 0.9133]]}}, "values": {"formation_energy_eV_per_atom": -3.04, "energy_above_hull_meV_per_atom": 0, "band_gap_eV": 1.37, "gap_is_direct": false, "least_direct_gap_eV": 1.42, "density_g_per_cm3": 3.51, "volume_Å3_per_atom": 12.6, "magnetic_order": "ferrimagnetic", "kind_of_order_is_decided_in_this_method": true, "net_moment_μB_per_formula_unit": 1.0, "dimensions_of_bonding": 3, "is_polar": true, "nearest_neighbours_Å": {"V–O": 1.64, "V–F": 1.89}, "neighbours": {"V1, V2 and V5": "5 F at 1.89 to 2.01 Å and 1 O at 1.93 Å [VF₅O octahedron, angles 88 to 96°]", "V3, V4 and V6": "1 O at 1.64 Å and 5 F at 1.90 to 2.04 Å [VOF₅ octahedron, uneven bonds, angles 82 to 100°]", "O1, O2 and O3": "2 V (1 at 1.64 and 1 at 1.93 Å) (154 to 155° apart)", "F1, F2, F3, F4, F5, F6, F7, F8, F9, F10, F11, F12, F13, F14 and F15": "2 V at 1.89 to 2.04 Å (142 to 162° apart)"}, "shortest_distances_of_other_pairs_Å": {"V–V": 3.48}, "lowest_mixture_of_other_formulas": [{"formula": "V4OF11", "space_group": "C2", "share_of_atoms": 0.5, "formation_energy_eV_per_atom": -3.117, "structure_is_from": "the Materials Project"}, {"formula": "V4O3F9", "space_group": "P1", "share_of_atoms": 0.5, "formation_energy_eV_per_atom": -2.96, "structure_is_from": "the Materials Project"}], "energy_above_that_mixture_meV_per_atom": -2}, "notes_on_the_results": {"notes": ["Through its 1 O and 5 F, each V shares corners with 6 V (V–O/F–V 142 to 162°).", "Another structure of this formula, one from the Materials Project in space group P3_2, lies 1 meV per atom below the crystal, which counts as a tie, and has nearly the same volume.", "Occupations of the d shells' natural orbitals, out of 1 for each spin, with U = 1 eV on V: V1, majority 0.95, 0.94, 0.22, 0.20, 0.14 and minority 0.19, 0.18, 0.09, 0.07 × 2; V2, majority 0.95, 0.94, 0.22, 0.20, 0.13 and minority 0.19, 0.18, 0.10, 0.08, 0.07; V3, majority 0.98, 0.36 × 2, 0.30, 0.19 and minority 0.28, 0.19, 0.18, 0.17, 0.08; V4, majority 0.98, 0.36, 0.35, 0.29, 0.19 and minority 0.28, 0.18 × 2, 0.17, 0.08. Other sites are left out.", "The electrons with a U may settle in several states, and this is the lowest that a search found in this cell.", "The band gap runs from the top of the valence bands at the zone-boundary point k = (0, 0.5, 0) in the minority spin to the bottom of the conduction bands at the zone-boundary point k = (0.5, 0.5, 0.5) in the other. The least direct gap within one spin lies at the zone-boundary point k = (0.5, 0.5, 0.5). Here k is in the reciprocal axes of the conventional cell."]}, "run_times": {"relaxation_and_ground_state": ["The learned potential PET-OMat, first guess at the structure, which DFT may not use (24 atoms): 11 s on 4 vCPUs (AMD EPYC).", "r²SCAN+U single point, 56 runs (spin-polarised): from 8 s (24 atoms, 24 k-points, light settings) to 1.8 min (24 atoms, 160 k-points) on 16 vCPUs, summing to 22 min.", "r²SCAN+U single point (24 atoms, 24 k-points, light settings): 22 s on 4 vCPUs (AMD EPYC).", "r²SCAN+U search for the lowest filling of the orbitals, 2 runs (24 atoms, 9 k-points, spin-polarised, light settings): 34 s to 8.8 min each on 4 vCPUs (AMD EPYC).", "r²SCAN+U relaxation, 7 runs (spin-polarised): from 50 s (24 atoms, 40 k-points, 6 steps) to 2.3 min (48 atoms, 16 k-points, 9 steps) on 16 vCPUs (AMD EPYC), summing to 11 min.", "r²SCAN+U single point with band energies, 2 runs (24 atoms, 160 k-points, spin-polarised): 69 s (bands at 136 k-points) and 72 s (bands at 33 k-points) on 16 vCPUs (AMD EPYC).", "Together these used 10 vCPU-hours."]}}